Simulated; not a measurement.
{"formula": "Sc4Ru7Ge6", "space_group": "Im-3m", "property": "relaxed structure and formation energy", "method": {"name": "r²SCAN", "program": "dft", "known_error": "On alloys and other crystals with few anions or none in our tests, it missed measured formation enthalpies by 0.05 eV per atom and volumes by 1.5% on average. Its competing phases and elements may have used one too. Put on one zero, their energies agreed within 0.13 meV per atom in nine of ten, but about one magnetic run in fifty ended in another state."}, "notes": ["A learned potential took the relaxation's first steps, and DFT finished it. No distortion of lower symmetry was looked for, except any that an order of spins or orbitals brings, so the crystal may be unstable against one.", "The hull is built from a list of measured and predicted phases of these elements, in the same method. Most of those were relaxed by a learned potential and then loosely by DFT, which in a few left the potential's cell as it was.", "In our tests the cohesive energies of 22 transition metals missed by 0.4 eV per atom on average, and a compound carries its elements' errors in proportion.", "The states at the Fermi level are averaged over about 0.1 eV.", "A label such as Ru1 counts that element's sites, in the structure's order.", "The formation energy is relative to hcp Sc (ferromagnetic in r²SCAN, unlike the real metal; the moments lower it by about 40 meV per atom), hcp Ru and diamond Ge.", "Our list of phases has no other structure of this formula, so none was compared."], "structure": {"cell": {"a": 8.11}, "sites": [["Sc", "8c", 0.25, 0.25, 0.25], ["Ru", "2a", 0, 0, 0], ["Ru", "12d", 0.25, 0, 0.5], ["Ge", "12e", 0.3104, 0, 0]], "relaxed_in": "r²SCAN", "before_relaxation": {"source": "a calculated one from the Materials Project", "space_group": "Im-3m", "cell": {"a": 8.162}, "sites": [["Sc", "8c", 0.25, 0.25, 0.25], ["Ru", "2a", 0, 0, 0], ["Ru", "12d", 0.25, 0, 0.5], ["Ge", "12e", 0.3091, 0, 0]]}}, "values": {"formation_energy_eV_per_atom": -0.651, "energy_above_hull_meV_per_atom": 12, "cohesive_energy_eV_per_atom": 5.56, "band_gap_eV": 0.0, "states_at_fermi_level_per_eV_per_atom": 0.67, "unenhanced_sommerfeld_coefficient_mJ_per_K2_per_mol_of_atoms": 1.57, "density_g_per_cm3": 8.24, "volume_Å3_per_atom": 15.69, "magnetic_order": "none", "dimensions_of_bonding": 3, "is_polar": false, "nearest_neighbours_Å": {"Ru–Ge": 2.52, "Sc–Ru": 2.87}, "neighbours": {"Sc": "6 Ru at 2.87 Å and 6 Ge at 2.91 Å [distorted cuboctahedron]", "Ru1": "6 Ge at 2.52 Å [octahedron]", "Ru2": "4 Ge at 2.54 Å, 4 Ru at 2.87 Å and 4 Sc at 2.87 Å [cuboctahedron]", "Ge": "5 Ru (1 at 2.52 and 4 at 2.54 Å) and 4 Sc at 2.91 Å"}, "shortest_distances_of_other_pairs_Å": {"Ge–Ge": 3.07}, "lowest_mixture_of_other_formulas": [{"formula": "ScRuGe", "space_group": "P-62m", "share_of_atoms": 0.706, "formation_energy_eV_per_atom": -0.849, "structure_is_from": "the Materials Project"}, {"formula": "Ru2Ge3", "space_group": "Pbcn", "share_of_atoms": 0.196, "formation_energy_eV_per_atom": -0.326, "structure_is_from": "the Materials Project"}, {"formula": "Ru", "share_of_atoms": 0.098}], "energy_above_that_mixture_meV_per_atom": 12}, "notes_on_the_results": {"notes": ["The relaxed crystal is itself among the listed phases, one from the Materials Project, and the Materials Project or the COD lists a sample in its space group.", "No lower state came from starting with parallel or opposed spins. The first, coarse run had moments, which died in the relaxation."]}, "run_times": {"relaxation_and_ground_state": ["r²SCAN single point, 9 runs (17 atoms): from 10 s (5×5×5 k-mesh, light settings) to 34 s (5×5×5 k-mesh, spin-polarised, light settings) on 4 vCPUs, summing to 2.8 min.", "r²SCAN single point, 3 runs (34 atoms, 54 k-points, spin-polarised, light settings): 14 to 20 s each on 16 vCPUs (AMD EPYC), summing to 52 s.", "r²SCAN relaxation, 2 runs (17 atoms, 6×6×6 k-mesh, spin-polarised, 4 steps): 12 to 13 s each on 16 vCPUs (AMD EPYC).", "r²SCAN single point with band energies (17 atoms, 6×6×6 k-mesh, bands at 50 k-points): 7 s on 16 vCPUs (AMD EPYC).", "Together these used 33 vCPU-minutes."]}}